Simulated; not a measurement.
{"material": "amorphous SiO₂/largely crystalline HfO₂ with an oxide layer of 50% Al and 50% Ca", "family": "dipole layers between amorphous silica and largely crystalline hafnia", "design": {"dopant": "Ca", "codopant": "Al", "share": 50}, "added_cations_1e14_per_cm2": {"Al": 3.63, "Ca": 3.63}, "method": "Learned potentials made this structure. NEP89 quenched the two films, and PET-MAD relaxed them, and then, with every mass set to 25 u, melted the middle of the stack at 5000 K, held it at 3200 K for 4.5 ps, cooled it to 1400 K in 9 ps and then to 100 K, and relaxed it. r²SCAN at 500 eV (PAW, Γ point, dipole correction) then relaxed it for up to 12 steps, towards 0.12 eV/Å. Atoms tagged 0 stayed where the potentials put them, and those tagged 2 moved as one body. The undoped stacks' and crystalline oxides' values were calculated beforehand in the DFT code, with the same PAW files. A threshold shift is the vacuum step of a blank, which is the same stack with a layer of HfO₂, less this stack's.", "check_against_measurements": "This method missed its check: for six elements, differences between mean shifts were 0.32 V off, where 0.25 was allowed and predicting no change gives 0.44. That supports a large change's direction, and not its size. The other quantities are unchecked. Measured with Al alone, in other stacks: +40 mV for each 10¹⁴/cm² (Suarez-Segovia et al., IEEE Electron Device Letters), and +0.12 V for 0.56 nm of its oxide (Zheng et al., IEEE Transactions on Electron Devices, 2022). No measured shift was compared for Ca.", "limits": "There is no silicon channel, gate metal or fixed charge, and the layer was put at the interface by hand. The potentials have no explicit long-range electrostatics. PET-MAD's energies favour large dipoles more than r²SCAN's do, so it probably exaggerates differences between layers. The slab's free faces can set its gap. The melt's height is fixed by an assumed volume for each oxide, which the added thickness mostly repeats.", "note": "This is one small glass. Its step scatters from glass to glass by 0.6 to 1.2 V, depending on the layer, so only the mean of many is a prediction. A state's shares are as the DFT code divides it among the atoms, and another division would give other shares.", "zero_of_the_shifts": "The blank only adds HfO₂ to HfO₂, which should shift nothing, yet its vacuum step lies 0.26 ± 0.05 V from that of the stack with no layer, for an unknown cause. So the zero of these shifts is unsure by about that much, and those from the blank were mostly more negative than the measured ones.", "threshold_shift_of_all_cells_V": {"mean": -0.407, "standard_error": 0.08, "cells": 128, "mean_from_the_stack_with_no_layer": -0.143}, "r2SCAN": {"vacuum_step_hafnia_less_silica_eV": -0.025, "slab_gap_eV": 4.212, "highest_filled_state_shares": {"O": 0.95, "Si": 0.0, "Hf": 0.05, "Ca": 0.0, "Al": 0.0}, "lowest_empty_state_shares": {"O": 0.7, "Si": 0.18, "Hf": 0.05, "Ca": 0.06, "Al": 0.01}, "threshold_shift_V": -1.204, "largest_force_left_eV_per_angstrom": 0.062, "dopants": {"Al": {"effective_coordination_number": 3.86, "oxygen_bond_angstrom": 1.757, "share_of_its_oxygens_on_Si": 0.07, "share_of_its_oxygens_on_Hf": 0.79}, "Ca": {"effective_coordination_number": 4.66, "oxygen_bond_angstrom": 2.326, "share_of_its_oxygens_on_Si": 0.44, "share_of_its_oxygens_on_Hf": 0.44}}, "Si_O_Si_bridges": 45, "oxygens_on_one_Si": 6, "O_O_bonds": 0}, "structure_from_the_learned_potentials": {"cell_angstrom": [10.5, 10.5, 28.0], "elements": "O Si O O Si Si O O O O O Si O Si O Si O O Si O O O O Si Si O Si O Si O Si O O O Si Si O O Si O O O Si O Si O Si Si Si O O O Si Si O O O Si O O O O O O O Si O O O O O O O O O Hf Hf O O O O O O O O Hf O O O O O O O Hf O O O O O O Hf Hf O O O O Hf O Hf Hf O O O Hf Hf O O O O Hf O O O Hf O Hf O O O Hf Hf Hf O Hf O Hf O Hf Hf Hf Hf O O Hf Ca O O Al O Ca O O Ca Ca Al Al O Al O O O O", "tags": "100000110010011000101101101111001010101110010001001100001110001000001010212211122222122112221212211112211111122111121221112122222222221111221111111111111111111111", "positions_angstrom": [[8.572, 9.542, 9.494], [5.124, 1.172, 6.038], [5.323, 3.706, 8.376], [8.865, 1.651, 5.741], [7.66, 2.62, 6.26], [10.136, 1.412, 6.711], [7.177, 3.05, 12.422], [3.664, 0.447, 10.255], [8.237, 4.099, 6.007], [4.528, 6.225, 8.382], [10.166, 9.602, 11.75], [8.641, 9.618, 7.868], [7.549, 8.554, 5.016], [3.493, 2.404, 13.552], [2.817, 3.115, 12.197], [0.167, 6.698, 8.402], [8.772, 8.165, 7.166], [3.753, 8.69, 8.843], [2.882, 9.984, 9.18], [9.89, 0.076, 7.589], [8.828, 3.101, 10.168], [4.361, 1.104, 12.861], [0.75, 8.021, 7.606], [9.242, 10.45, 10.659], [1.245, 9.244, 11.487], [2.434, 0.303, 7.902], [6.076, 8.097, 11.291], [4.917, 9.254, 11.863], [2.198, 3.916, 10.896], [3.323, 4.32, 9.802], [5.025, 7.752, 8.426], [9.002, 6.321, 5.197], [6.347, 1.968, 10.117], [10.246, 2.674, 7.74], [7.638, 2.387, 11.073], [6.013, 2.256, 8.573], [8.192, 0.848, 11.529], [3.163, 4.462, 6.978], [10.188, 2.537, 9.427], [1.485, 5.241, 11.51], [3.948, 0.396, 16.48], [3.552, 1.296, 5.658], [1.809, 5.321, 6.676], [2.399, 9.993, 12.345], [9.44, 5.14, 6.226], [1.423, 5.681, 8.229], [2.34, 0.419, 6.292], [0.445, 6.475, 11.447], [8.935, 7.883, 5.557], [7.305, 10.165, 7.143], [1.546, 9.456, 9.932], [9.746, 6.481, 12.455], [4.047, 4.688, 8.37], [1.264, 8.144, 6.057], [5.156, 1.198, 7.676], [0.493, 4.634, 5.956], [6.085, 8.069, 9.635], [3.869, 10.496, 11.799], [10.244, 1.001, 9.956], [9.471, 5.82, 7.703], [0.996, 1.225, 5.886], [10.416, 8.448, 5.153], [7.451, 8.609, 11.976], [2.024, 6.709, 5.81], [6.22, 2.295, 5.548], [6.49, 9.203, 6.095], [7.465, 2.416, 7.864], [5.609, 8.139, 6.95], [10.406, 6.903, 9.965], [2.268, 9.375, 5.769], [1.028, 3.161, 10.068], [5.518, 10.246, 5.36], [4.356, 5.042, 22.934], [2.967, 5.132, 18.996], [6.841, 10.291, 21.166], [8.316, 3.292, 22.553], [9.32, 6.926, 18.812], [2.825, 8.543, 15.069], [6.269, 10.289, 17.578], [1.591, 3.288, 21.167], [4.358, 8.54, 22.93], [6.838, 3.292, 21.171], [9.563, 3.3, 20.966], [4.359, 1.541, 22.931], [6.67, 1.634, 15.593], [5.726, 5.042, 21.461], [4.316, 10.293, 20.974], [5.111, 3.382, 17.251], [4.724, 3.218, 14.208], [1.591, 6.788, 21.17], [1.916, 1.536, 22.981], [9.611, 1.544, 22.919], [7.648, 2.858, 18.022], [0.477, 5.039, 21.452], [0.984, 10.134, 17.018], [7.17, 8.543, 22.982], [1.915, 5.036, 22.982], [0.023, 1.613, 19.253], [10.373, 7.937, 14.835], [5.436, 1.626, 19.371], [2.236, 1.331, 16.695], [0.48, 8.537, 21.45], [4.312, 6.794, 20.975], [0.084, 6.67, 17.231], [8.497, 8.733, 18.408], [7.862, 9.341, 14.881], [8.723, 7.973, 13.514], [10.266, 3.93, 17.031], [7.252, 8.701, 16.67], [0.481, 1.538, 21.45], [7.171, 1.54, 22.981], [3.023, 1.27, 18.666], [6.929, 4.426, 15.714], [9.998, 10.22, 18.638], [3.96, 3.175, 18.855], [1.916, 8.54, 22.981], [1.488, 7.696, 11.892], [6.84, 6.791, 21.171], [1.593, 10.289, 21.164], [1.437, 5.023, 17.637], [3.442, 8.635, 17.846], [5.101, 6.163, 17.27], [9.609, 5.044, 22.927], [9.45, 3.379, 18.791], [9.611, 8.54, 22.922], [8.317, 6.79, 22.554], [4.311, 3.297, 20.976], [9.564, 6.792, 20.965], [7.169, 5.041, 22.984], [3.061, 3.287, 22.56], [8.317, 10.29, 22.551], [5.728, 1.541, 21.459], [9.567, 10.292, 20.965], [3.063, 10.288, 22.557], [5.4, 8.465, 19.398], [6.694, 4.872, 17.741], [2.384, 3.248, 17.328], [4.164, 6.838, 18.88], [3.063, 6.787, 22.56], [5.729, 8.542, 21.459], [4.596, 10.36, 18.81], [7.774, 6.715, 17.154], [0.301, 5.024, 19.338], [1.193, 8.15, 16.228], [3.572, 7.428, 12.978], [2.457, 1.919, 14.697], [5.483, 5.026, 19.394], [7.272, 1.291, 17.222], [0.327, 8.44, 19.328], [9.027, 5.475, 15.614], [8.804, 0.486, 17.277], [5.46, 6.744, 11.848], [6.861, 0.674, 13.629], [6.184, 5.109, 13.324], [4.233, 6.63, 15.824], [5.756, 3.114, 15.625], [7.722, 6.563, 14.194], [3.978, 9.207, 16.203], [2.528, 6.434, 16.552], [5.361, 8.228, 15.849], [8.292, 5.118, 19.007], [4.328, 5.954, 14.296]]}, "structure_after_r2SCAN": {"cell_angstrom": [10.5, 10.5, 28.0], "elements": "O Si O O Si Si O O O O O Si O Si O Si O O Si O O O O Si Si O Si O Si O Si O O O Si Si O O Si O O O Si O Si O Si Si Si O O O Si Si O O O Si O O O O O O O Si O O O O O O O O O Hf Hf O O O O O O O O Hf O O O O O O O Hf O O O O O O Hf Hf O O O O Hf O Hf Hf O O O Hf Hf O O O O Hf O O O Hf O Hf O O O Hf Hf Hf O Hf O Hf O Hf Hf Hf Hf O O Hf Ca O O Al O Ca O O Ca Ca Al Al O Al O O O O", "tags": "100000110010011000101101101111001010101110010001001100001110001000001010212211122222122112221212211112211111122111121221112122222222221111221111111111111111111111", "positions_angstrom": [[8.566, 9.573, 9.486], [5.124, 1.172, 6.038], [5.323, 3.706, 8.376], [8.865, 1.651, 5.741], [7.66, 2.62, 6.26], [10.136, 1.412, 6.711], [7.142, 3.156, 12.351], [3.62, 0.456, 10.207], [8.237, 4.099, 6.007], [4.528, 6.225, 8.382], [10.129, 9.642, 11.731], [8.641, 9.618, 7.868], [7.549, 8.554, 5.016], [3.36, 2.356, 13.409], [2.701, 3.024, 12.047], [0.167, 6.698, 8.402], [8.772, 8.165, 7.166], [3.753, 8.69, 8.843], [2.848, 9.962, 9.171], [9.89, 0.076, 7.589], [8.785, 3.122, 10.119], [4.313, 1.088, 12.78], [0.75, 8.021, 7.606], [9.22, 10.494, 10.649], [1.188, 9.24, 11.467], [2.434, 0.303, 7.902], [6.083, 8.133, 11.21], [4.923, 9.278, 11.78], [2.151, 3.931, 10.829], [3.308, 4.322, 9.772], [5.025, 7.752, 8.426], [9.002, 6.321, 5.197], [6.329, 1.948, 10.107], [10.246, 2.674, 7.74], [7.609, 2.43, 11.054], [6.013, 2.256, 8.573], [8.177, 0.902, 11.508], [3.163, 4.462, 6.978], [10.148, 2.561, 9.41], [1.505, 5.274, 11.466], [3.751, 0.308, 16.176], [3.552, 1.296, 5.658], [1.809, 5.321, 6.676], [2.386, 9.953, 12.286], [9.44, 5.14, 6.226], [1.423, 5.681, 8.229], [2.34, 0.419, 6.292], [0.389, 6.441, 11.433], [8.935, 7.883, 5.557], [7.305, 10.165, 7.143], [1.511, 9.422, 9.907], [9.674, 6.339, 12.412], [4.047, 4.688, 8.37], [1.264, 8.144, 6.057], [5.156, 1.198, 7.676], [0.493, 4.634, 5.956], [6.125, 8.118, 9.562], [3.837, 10.482, 11.734], [10.239, 1.034, 9.95], [9.471, 5.82, 7.703], [0.996, 1.225, 5.886], [10.416, 8.448, 5.153], [7.44, 8.689, 11.88], [2.024, 6.709, 5.81], [6.22, 2.295, 5.548], [6.49, 9.203, 6.095], [7.465, 2.416, 7.864], [5.609, 8.139, 6.95], [10.366, 6.898, 9.95], [2.268, 9.375, 5.769], [0.962, 3.253, 9.988], [5.518, 10.246, 5.36], [4.171, 4.903, 22.556], [2.775, 4.985, 18.685], [6.655, 10.151, 20.789], [8.13, 3.152, 22.176], [9.146, 6.75, 18.448], [2.662, 8.365, 14.802], [6.069, 10.127, 17.254], [1.405, 3.148, 20.79], [4.173, 8.4, 22.553], [6.652, 3.153, 20.793], [9.378, 3.16, 20.588], [4.173, 1.402, 22.553], [6.479, 1.491, 15.314], [5.54, 4.903, 21.083], [4.13, 10.154, 20.596], [4.959, 3.301, 16.923], [4.541, 3.233, 14.02], [1.405, 6.648, 20.792], [1.731, 1.396, 22.603], [9.425, 1.404, 22.542], [7.47, 2.726, 17.68], [0.292, 4.899, 21.075], [0.793, 10.044, 16.743], [6.985, 8.403, 22.604], [1.73, 4.896, 22.605], [-0.132, 1.479, 18.889], [10.3, 8.002, 14.635], [5.28, 1.485, 18.978], [2.022, 1.215, 16.445], [0.295, 8.398, 21.073], [4.127, 6.654, 20.598], [-0.092, 6.481, 16.842], [8.304, 8.574, 18.126], [7.738, 9.261, 14.711], [8.669, 7.936, 13.411], [10.118, 3.735, 16.679], [7.052, 8.526, 16.425], [0.295, 1.398, 21.072], [6.986, 1.401, 22.603], [2.833, 1.161, 18.363], [6.812, 4.304, 15.39], [9.793, 10.084, 18.327], [3.794, 3.07, 18.509], [1.731, 8.4, 22.604], [1.365, 7.698, 11.885], [6.654, 6.651, 20.794], [1.408, 10.149, 20.787], [1.272, 4.873, 17.31], [3.223, 8.538, 17.477], [4.979, 6.099, 16.924], [9.424, 4.904, 22.549], [9.269, 3.218, 18.433], [9.425, 8.4, 22.544], [8.131, 6.65, 22.177], [4.125, 3.157, 20.598], [9.378, 6.653, 20.588], [6.983, 4.901, 22.606], [2.876, 3.148, 22.182], [8.131, 10.15, 22.174], [5.542, 1.401, 21.082], [9.381, 10.152, 20.588], [2.878, 10.148, 22.18], [5.193, 8.318, 19.012], [6.539, 4.761, 17.419], [2.246, 3.138, 16.992], [3.951, 6.694, 18.511], [2.877, 6.648, 22.182], [5.543, 8.402, 21.081], [4.392, 10.232, 18.468], [7.636, 6.553, 16.857], [0.109, 4.885, 18.968], [1.082, 8.056, 16.085], [3.506, 7.388, 12.747], [2.262, 1.822, 14.449], [5.282, 4.898, 19.026], [7.052, 1.14, 16.949], [0.188, 8.277, 18.897], [8.911, 5.243, 15.273], [8.59, 0.355, 17.006], [5.461, 6.769, 11.704], [6.756, 0.412, 13.456], [6.068, 5.093, 13.181], [4.04, 6.569, 15.524], [5.641, 2.999, 15.338], [7.604, 6.556, 14.042], [3.815, 9.136, 15.859], [2.41, 6.32, 16.35], [5.183, 8.148, 15.478], [8.12, 4.954, 18.693], [4.127, 5.864, 14.01]]}, "run_times": ["melt and quench of 2 cells with the learned potential PET-MAD, 64 runs (162 atoms): 1,917 to 4,628 s each on 4 vCPUs (AMD EPYC, Intel Xeon).", "r²SCAN relaxation, 128 runs (162 atoms): 103 to 1,247 s each on 16 vCPUs (AMD EPYC, Intel Xeon).", "HSE06 single point, 4 runs (162 atoms): 404 to 486 s each on 16 vCPUs (AMD EPYC)."]}